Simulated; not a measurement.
{"formula": "Ba6Au2P", "space_group": "Pnnm", "property": "Mössbauer parameters", "of": {"nucleus": "197Au"}, "method": {"name": "r²SCAN", "program": "dft", "known_error": "Those of linear gold(I) were 11 to 38% too small, and those of square-planar gold(III) up to 1.9 mm/s off, most of all where the measured one is near zero."}, "notes": ["Spin–orbit coupling is left out, which can move the gradients at and beside Au. In our tests it moved some heavy elements' by next to nothing, and Bi's in Bi₂Se₃ by over half.", "The line was fitted to shifts from −1.47 to +2.45 mm/s, so one outside that range may be further off."], "values": {"sites": {"Au": {"isomer_shift_mm_per_s": null, "quadrupole_splitting_mm_per_s": 0.7, "Vzz_1e21_V_per_m2": 6.61, "asymmetry": 0.02, "Vzz_axis": "at 49° to its shortest bond (to Ba)"}}}, "structure": {"cell": {"a": 7.745, "b": 8.203, "c": 13.889}, "sites": [["Ba", "4g", 0.224, 0.1733, 0], ["Ba", "8h", 0.2332, 0.6627, 0.1618], ["Au", "4e", 0, 0, 0.1762], ["P", "2c", 0, 0.5, 0]], "relaxed_in": "r²SCAN", "starting_structure": "a calculated one from the Alexandria database"}, "ground_state": {"method": "r²SCAN", "program": "dft", "energy_above_hull_meV_per_atom": 41, "magnetic_order": "none", "kind_of_order_is_decided_in_this_method": false}, "notes_on_the_results": {"notes": ["The parameters are for atoms at rest. Velocities are for the γ ray of 77.3 keV. The splitting has the sign of eQVzz, for the ground level's tabulated quadrupole moment Q of +547 mb (Stone, IAEA, INDC(NDS)-0833, 2021).", "At Au the isomer shift comes out as +8.34 mm/s.", "By Löwdin's projections in the DFT code, Au's d orbitals hold 9.71 electrons, and dxy + dx²−y² − (dxz + dyz)/2 − dz² is 0.00, with z along the axis of Vzz. These counts move charge from anions to cations, so they compare only between sites with like neighbours, and to about 0.03 electron. A positive imbalance makes Vzz more positive, but uneven p orbitals, which aren't counted, often outweigh it.", "The isomer shift is against a source in Pt, from the density at the nucleus by a straight line that is fitted to the measured shifts of 12 sites. It misses those by nearly a fifth of their range, so the shift isn't given as a value."]}, "run_times": {"this_property": ["r²SCAN single point with electric field gradients (18 atoms, 216 k-points): 2.4 min on 4 vCPUs (Intel Xeon).", "r²SCAN single point with electric field gradients on a coarser k-mesh as a check (18 atoms, 108 k-points): 2.0 min on 4 vCPUs (Intel Xeon).", "r²SCAN single point (18 atoms, 108 k-points): 47 s on 16 vCPUs (Intel Xeon).", "Together these used 30 vCPU-minutes."]}}